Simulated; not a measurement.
{"step": "CH3N(CH)NH* → CH3N(CH)N* + H*", "face": "Pt(111)", "about": "Part of a network of reactions for the thermal atomic layer deposition of Pt on itself. The slab was cut from the crystal at rev-vdW-DF2's lattice (a = 3.954 Å), and is 6.8 Å thick, with its lowest 50% of atoms held. In rev-vdW-DF2's tests of this slab with Cl, CO and an adatom, a finer k-mesh than the energies' moved an energy of adsorption by up to 0.02 eV (1.5%), a wider cell (where the site was the same) by 0.03 eV (1.7%), and more held layers by 0.04 eV (2.7%), where the percentages are of those energies' mean size.", "method": "Plane-wave PAW DFT in our DFT code. rev-vdW-DF2 made the structures and vibrations, from starts that learned potentials proposed, and r²SCAN+rVV10, optB88-vdW and RPBE are single points on those structures. optB88-vdW is close kin to rev-vdW-DF2, so their agreement shows little, and RPBE has no dispersion, so it binds large fragments too weakly. A star marks what is adsorbed. Each fragment is alone in its cell on a clean face, where a film that grows is crowded and rough. Energies are electronic, with no zero-point energy unless they say so. The slab is Pt76, with its lowest 38 atoms held, in a cell of 1.29 nm² by 25 Å, with a dipole correction. Its k-mesh is 2×2 shifted for structures and 3×3 shifted for energies, which are extrapolated from a Gaussian smearing of 0.2 eV. Each energy had a search for lower electronic states. rev-vdW-DF2's also tested for a magnet, and the other methods have spin only where it found one. Wavenumbers are with the slab held still, so by the reduced mass the stretch of a bond to one of its atoms is too low, by up to about half where that atom is much the lighter. Reactants and products are each at their lowest found, and apart, from runs that aren't among those timed here. Atoms count as bonded within 1.22 times the sum of their covalent radii plus 0.1 Å, and hollows of different stacking aren't told apart.", "search": "The learned potential PET-MAD began 18 scans and 40 guesses with the bonds half made, and refined the lowest, which it also tried at 24 other places. Another learned potential climbed from 32 copies of the lowest tops. DFT tried 2 of the lowest paths, and a lower one may exist. Moves between sites and conformers are taken to be faster than the step. One calculator jumped between all these structures, which is the likely cause of any warning on its trajectory's energy.", "known_errors": ["Against 15 barriers of small molecules on Ru, Rh, Ir and NiAl, derived from measurements (three are those of functionals that match molecular beams, one of them RPBE), the mean absolute error was 0.41 eV (46% of the mean size) in rev-vdW-DF2, 0.50 (55%) in r²SCAN+rVV10, 0.35 (39%) in optB88-vdW and 0.16 (18%) in RPBE. On average rev-vdW-DF2 put the 7 from the gas 0.56 eV (77%) too low, the 5 splittings on the surface 0.29 eV (31%) too low and the 3 recombinations 0.28 eV (22%) too high. In rev-vdW-DF2, 29 differences between them of over 0.2 eV (0.87 on average) were 58% off, and 86% had the right sign. So rev-vdW-DF2 missed our pass mark (0.2 eV and 25%, with differences under 50% off and 85% right in sign). RPBE met it. Trends between faces are barely tested. No measured case had a halogen, a precursor or a large ligand, or was on Mo or a silicide.", "A random 162 steps were searched again on PET-MAD alone, about three times as hard and from another seed. In rev-vdW-DF2 its top was over 0.1 eV lower (about 14% of a typical barrier) in 24, and that much higher in 11. Only 10 of the lower ones were converged saddles that lead to the products, and those were at most 0.5 eV lower.", "As a test of the program alone, VASP made r²SCAN+rVV10 single points on the same structures for 1099 steps of smaller fragments without spin. Its barriers differed from our DFT code's by a mean 0.004 eV (0.6% of their mean size), and by at most 0.03."], "outcome": "The top is a saddle that was converged on DFT's forces, with a negative curvature along its mode. DFT relaxations from its two sides gave the structures before and after it. Those could stop at 0.05 eV/Å, so either may be a shelf and no true minimum.", "top_above_the_reactants_eV": {"rev-vdW-DF2": 0.89, "r²SCAN+rVV10": 0.97, "optB88-vdW": 0.93, "RPBE": 0.89, "range": "0.08 eV, 9% of their mean size (0.08 eV without RPBE)"}, "reaction_energy_eV": {"rev-vdW-DF2": 0.21, "r²SCAN+rVV10": 0.17, "optB88-vdW": 0.27, "RPBE": 0.14, "range": "0.13 eV, 66% of their mean size (0.10 eV without RPBE)", "signs": "agree"}, "rates": {"about": "By transition-state theory, at kT/h over the highest in free energy of the top and the two sides, with no tunnelling, diffusion or count of equivalent paths. Where two fragments meet, a constant is per site, and is to be multiplied by both coverages. The adsorbate's atoms vibrate harmonically on a rigid slab, with imaginary modes and those under 50 cm⁻¹ raised to that, which understates the entropy of what is loosely bound.", "°C": [200, 300, 400], "forward": {"rev-vdW-DF2_zero_point_change_to_the_top_eV": -0.23, "rev-vdW-DF2_prefactor_over_the_top_at_300_°C_per_s": "8.4e+12", "log10_rate_constant_per_s": {"rev-vdW-DF2": [5.7, 7.1, 8.0], "r²SCAN+rVV10": [4.9, 6.4, 7.4], "optB88-vdW": [5.3, 6.7, 7.7], "RPBE": [5.7, 7.1, 8.0], "range": [0.8, 0.7, 0.6], "range_without_RPBE": [0.8, 0.7, 0.6]}}, "backward": {"rev-vdW-DF2_zero_point_change_to_the_top_eV": -0.02, "rev-vdW-DF2_prefactor_over_the_top_at_300_°C_per_s": "9.3e+12", "log10_rate_constant_per_s": {"rev-vdW-DF2": [5.9, 7.2, 8.1], "r²SCAN+rVV10": [4.6, 6.1, 7.2], "optB88-vdW": [6.1, 7.3, 8.2], "RPBE": [5.2, 6.6, 7.6], "range": [1.5, 1.2, 1.0], "range_without_RPBE": [1.5, 1.2, 1.0]}}}, "in_rev-vdW-DF2": {"apart": {"CH3N(CH)NH*": "C to 1 Pt; N to 2 Pt", "CH3N(CH)N*": "C to 2 Pt; N to 1 Pt", "H*": "H to 3 Pt"}, "along_the_path": {"before": {"eV_against_the_top_on_the_structures_mesh": -0.88, "parting_N8–H9_Å": 1.02, "bonded": "C to 2 Pt; N to 1 Pt"}, "top": {"eV_against_the_top_on_the_structures_mesh": 0.0, "parting_N8–H9_Å": 1.44, "bonded": "C to 2 Pt; N to 1 Pt; H to 1 Pt"}, "after": {"eV_against_the_top_on_the_structures_mesh": -0.63, "parting_N8–H9_Å": 3.0, "bonded": "C to 2 Pt; N to 1 Pt; H to 1 Pt"}}, "at_the_top": {"bonds_to_the_slab_Å": {"C1–Pt(s)": [2.07, 2.09], "N8–Pt(s)": [1.99], "H9–Pt(s)": [1.74]}, "own_bonds_Å": {"C1–H2": 1.1, "C1–N3": 1.4, "N3–C4": 1.47, "C4–H5": 1.09, "C4–H6": 1.1, "C4–H7": 1.1, "N3–N8": 1.31}, "bader_charge_e": -0.03, "bader_charges_e": {"C1": 0.23, "H2": 0.06, "N3": -0.62, "C4": 0.31, "H5": 0.06, "H6": 0.05, "H7": 0.05, "N8": -0.34, "H9": 0.17}, "work_function_eV": {"clean": 5.95, "with_it": 4.99}, "d_band_centre_of_the_bonded_atoms_when_clean_eV": -2.18, "largest_move_of_a_slab_atom_Å": 0.19, "wavenumbers_cm-1": "1078i 74 123 153 248 296 334 374 476 632 680 801 835 890 1020 1076 1118 1155 1219 1326 1395 1425 1437 2946 3007 3033 3076", "structure_Å": "C1 0.00 0.00 1.66; H2 0.58 -0.67 2.31; N3 -0.92 0.72 2.44; C4 -1.25 0.23 3.79; H5 -1.73 1.05 4.34; H6 -0.33 -0.08 4.29; H7 -1.94 -0.62 3.70; N8 -1.75 1.61 1.95; H9 -2.98 0.96 1.58; Pt(s) -0.98 -0.92 0.07; Pt(s) 1.17 0.85 0.19; Pt(s) -1.41 2.08 0.05; Pt(s) -3.64 0.31 0.11"}}, "run_times": ["a search for a fragment's poses with the learned potential PET-MAD (85 atoms): 787 s on 16 vCPUs (AMD EPYC).", "a search for a step's saddles with the learned potential PET-MAD (85 atoms): 825 s on 16 vCPUs (AMD EPYC).", "rev-vdW-DF2 search for a saddle and its ends in our DFT code, with the learned potential PET-MAD choosing the steps (85 atoms): 1,361 s on 16 vCPUs (Intel Xeon).", "rev-vdW-DF2 relaxation of a slab in our DFT code (76 atoms): 85 s on 16 vCPUs (Intel Xeon).", "rev-vdW-DF2 single point on a slab in our DFT code, with a search for lower electronic states, 3 runs (76 to 85 atoms): 26 to 719 s each on 16 vCPUs (AMD EPYC).", "r²SCAN+rVV10 single point on a slab in our DFT code, with a search for lower electronic states, 2 runs (76 to 85 atoms): 201 to 850 s each on 16 vCPUs (AMD EPYC, Intel Xeon).", "optB88-vdW single point on a slab in our DFT code, with a search for lower electronic states, 2 runs (76 to 85 atoms): 106 to 199 s each on 16 vCPUs (AMD EPYC, Intel Xeon).", "RPBE single point on a slab in our DFT code, with a search for lower electronic states, 2 runs (76 to 85 atoms): 88 to 192 s each on 16 vCPUs (Intel Xeon).", "searches for saddles and their ends with a learned potential, and not DFT (85 atoms): 18 s on one shared H100.", "rev-vdW-DF2 force constants of an adsorbate by finite differences in our DFT code, 2 runs (85 atoms): 643 to 1,014 s each on 16 vCPUs (AMD EPYC, Intel Xeon)."]}